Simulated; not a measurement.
{"step": "Ta(C2H4)Br4* → TaBr4* + C2H4*", "face": "Al₃Ta(110)", "about": "Part of a network of reactions for the thermal atomic layer deposition of Al3Ta on itself. The slab was cut from the crystal at rev-vdW-DF2's lattice (a = 3.846, c = 8.550 Å), and is 8.1 Å thick, with its lowest 57% of atoms held and Al outermost. In rev-vdW-DF2 it had the lowest surface energy of 23 endings of 9 low-index faces that aren't polar, each in its smallest cell, at chemical potentials midway between those of the film's equilibria with its two neighbouring solids. In rev-vdW-DF2's tests of this slab with Cl, CO and an adatom, a finer k-mesh than the energies' moved an energy of adsorption by up to 0.01 eV (0.7%), a wider cell (where the site was the same) by 0.01 eV (0.6%), and more held layers by 0.04 eV (2.3%), where the percentages are of those energies' mean size.", "method": "Plane-wave PAW DFT in our DFT code. rev-vdW-DF2 made the structures and vibrations, from starts that learned potentials proposed, and r²SCAN+rVV10, optB88-vdW and RPBE are single points on those structures. optB88-vdW is close kin to rev-vdW-DF2, so their agreement shows little, and RPBE has no dispersion, so it binds large fragments too weakly. A star marks what is adsorbed. Each fragment is alone in its cell on a clean face, where a film that grows is crowded and rough. Energies are electronic, with no zero-point energy unless they say so. The slab is Al66Ta18, with its lowest 48 atoms held, in a cell of 1.40 nm² by 27.5 Å, with a dipole correction. Its k-mesh is 2×2 shifted for structures and 3×3 for energies, which are extrapolated from a Gaussian smearing of 0.2 eV. Each energy had a search for lower electronic states. rev-vdW-DF2's also tested for a magnet, and the other methods have spin only where it found one. Wavenumbers are with the slab held still, so by the reduced mass the stretch of a bond to one of its atoms is too low, by up to about half where that atom is much the lighter. Reactants and products are each at their lowest found, and apart, from runs that aren't among those timed here. Atoms count as bonded within 1.22 times the sum of their covalent radii plus 0.1 Å, and hollows of different stacking aren't told apart.", "search": "The learned potential PET-MAD began 32 scans, and refined the lowest, which it also tried at 24 other places. Another learned potential climbed from 32 copies of the lowest tops. DFT tried 2 of the lowest paths, and a lower one may exist. Moves between sites and conformers are taken to be faster than the step. One calculator jumped between all these structures, which is the likely cause of any warning on its trajectory's energy.", "known_errors": ["Against 15 barriers of small molecules on Ru, Rh, Ir and NiAl, derived from measurements (three are those of functionals that match molecular beams, one of them RPBE), the mean absolute error was 0.41 eV (46% of the mean size) in rev-vdW-DF2, 0.50 (55%) in r²SCAN+rVV10, 0.35 (39%) in optB88-vdW and 0.16 (18%) in RPBE. On average rev-vdW-DF2 put the 7 from the gas 0.56 eV (77%) too low, the 5 splittings on the surface 0.29 eV (31%) too low and the 3 recombinations 0.28 eV (22%) too high. In rev-vdW-DF2, 29 differences between them of over 0.2 eV (0.87 on average) were 58% off, and 86% had the right sign. So rev-vdW-DF2 missed our pass mark (0.2 eV and 25%, with differences under 50% off and 85% right in sign). RPBE met it. Trends between faces are barely tested. No measured case had a halogen, a precursor or a large ligand, or was on Mo or a silicide.", "In all 26 whole reactions that were checked against tabulated enthalpies (of metal halides, carbonyls and RuO₄), all four methods put the way from the gaseous precursor to the film too far uphill, by a mean 1.6 to 1.9 eV a molecule (47% to 57% of the mean size). Their spread doesn't show this error, and how it's shared among the steps is unknown.", "A random 162 steps were searched again on PET-MAD alone, about three times as hard and from another seed. In rev-vdW-DF2 its top was over 0.1 eV lower (about 14% of a typical barrier) in 24, and that much higher in 11. Only 10 of the lower ones were converged saddles that lead to the products, and those were at most 0.5 eV lower.", "As a test of the program alone, VASP made r²SCAN+rVV10 single points on the same structures for 1099 steps of smaller fragments without spin. Its barriers differed from our DFT code's by a mean 0.004 eV (0.6% of their mean size), and by at most 0.03."], "outcome": "The top is a saddle that was converged on DFT's forces, with a negative curvature along its mode. DFT relaxations from its two sides gave the structures before and after it. Those could stop at 0.05 eV/Å, so either may be a shelf and no true minimum.", "top_above_the_reactants_eV": {"rev-vdW-DF2": 0.66, "r²SCAN+rVV10": 0.59, "optB88-vdW": 0.62, "RPBE": 0.51, "range": "0.15 eV, 25% of their mean size (0.07 eV without RPBE)"}, "reaction_energy_eV": {"rev-vdW-DF2": -0.57, "r²SCAN+rVV10": -0.4, "optB88-vdW": -0.63, "RPBE": -0.75, "range": "0.35 eV, 60% of their mean size (0.23 eV without RPBE)", "signs": "agree"}, "rates": {"about": "By transition-state theory, at kT/h over the highest in free energy of the top and the two sides, with no tunnelling, diffusion or count of equivalent paths. Where two fragments meet, a constant is per site, and is to be multiplied by both coverages. The adsorbate's atoms vibrate harmonically on a rigid slab, with imaginary modes and those under 50 cm⁻¹ raised to that, which understates the entropy of what is loosely bound.", "°C": [200, 300, 400], "forward": {"rev-vdW-DF2_zero_point_change_to_the_top_eV": 0.03, "rev-vdW-DF2_prefactor_over_the_top_at_300_°C_per_s": "2.3e+13", "log10_rate_constant_per_s": {"rev-vdW-DF2": [6.0, 7.3, 8.3], "r²SCAN+rVV10": [6.8, 8.0, 8.8], "optB88-vdW": [6.4, 7.7, 8.6], "RPBE": [7.6, 8.6, 9.4], "range": [1.6, 1.3, 1.1], "range_without_RPBE": [0.8, 0.7, 0.5]}}, "backward": {"rev-vdW-DF2_zero_point_change_to_the_top_eV": 0.05, "rev-vdW-DF2_prefactor_over_the_top_at_300_°C_per_s": "4.8e+12", "log10_rate_constant_per_s": {"rev-vdW-DF2": [-1.0, 1.4, 3.1], "r²SCAN+rVV10": [1.6, 3.6, 4.9], "optB88-vdW": [-1.1, 1.3, 3.0], "RPBE": [-1.3, 1.2, 2.9], "range": [2.9, 2.4, 2.0], "range_without_RPBE": [2.7, 2.3, 1.9]}}}, "in_rev-vdW-DF2": {"apart": {"Ta(C2H4)Br4*": "Ta to 4 Al and 1 Ta; Br to 1 Al (×3); C to 1 Al", "TaBr4*": "Ta to 4 Al and 1 Ta; Br to 1 Al (×4)", "C2H4*": "C to 1 Al (×2)"}, "along_the_path": {"before": {"eV_against_the_top_on_the_structures_mesh": -0.35, "parting_Ta1–C6_Å": 2.17, "bonded": "Br to 1 Al (×4)"}, "top": {"eV_against_the_top_on_the_structures_mesh": 0.0, "parting_Ta1–C6_Å": 2.56, "bonded": "Ta to 4 Al and 1 Ta; Br to 1 Al (×3); Br to 2 Al"}, "after": {"eV_against_the_top_on_the_structures_mesh": -0.73, "parting_Ta1–C6_Å": 4.24, "bonded": "Ta to 4 Al and 1 Ta; Br to 1 Al (×4)"}}, "at_the_top": {"bonds_to_the_slab_Å": {"Ta1–Ta(s)": [3.18], "Ta1–Al(s)": [3.2, 3.2, 3.22, 3.23], "Br2–Al(s)": [2.53], "Br3–Al(s)": [2.57, 3.03], "Br4–Al(s)": [2.57], "Br5–Al(s)": [2.53]}, "own_bonds_Å": {"Ta1–Br2": 2.65, "Ta1–Br3": 2.71, "Ta1–Br4": 2.71, "Ta1–Br5": 2.65, "Ta1–C6": 2.56, "Ta1–C9": 2.56, "C6–C9": 1.38}, "bader_charge_e": -1.61, "bader_charges_e": {"Ta1": 1.3, "Br2": -0.68, "Br3": -0.69, "Br4": -0.69, "Br5": -0.68, "C6": -0.16, "C9": -0.16}, "work_function_eV": {"clean": 4.01, "with_it": 4.06}, "d_band_centre_of_the_bonded_atoms_when_clean_eV": 0.47, "moment_of_the_cell_μB": 1.04, "largest_move_of_a_slab_atom_Å": 0.11, "wavenumbers_cm-1": "127i 14 27 38 62 67 70 86 95 99 126 129 147 157 180 188 192 195 227 309 588 819 879 899 919 1201 1255 1414 1516 3058 3060 3134 3155", "structure_Å": "Ta1 0.00 0.00 2.03; Br2 -1.27 -2.25 2.62; Br3 -2.34 1.34 2.30; Br4 2.34 -1.34 2.30; Br5 1.27 2.25 2.62; C6 -0.61 0.33 4.49; H7 -0.66 1.41 4.63; H8 -1.54 -0.22 4.63; C9 0.60 -0.33 4.49; H10 1.54 0.22 4.63; H11 0.65 -1.41 4.63; Ta(s) 0.00 0.00 -1.16; Al(s) -1.39 2.11 0.03; Al(s) 1.40 -2.12 0.03; Al(s) 1.40 2.14 0.10; Al(s) -1.39 -2.15 0.10; Al(s) -4.11 2.13 -0.03"}}, "run_times": ["a search for a fragment's poses with the learned potential PET-MAD (95 atoms): 679 s on 16 vCPUs (Intel Xeon).", "a search for a step's saddles with the learned potential PET-MAD (95 atoms): 2,397 s on 16 vCPUs (Intel Xeon).", "rev-vdW-DF2 search for a saddle and its ends in our DFT code, with the learned potential PET-MAD choosing the steps, 2 runs (95 atoms): 1,090 to 1,159 s each on 16 vCPUs (AMD EPYC).", "rev-vdW-DF2 relaxation of a slab in our DFT code (84 atoms): 35 s on 16 vCPUs (AMD EPYC).", "rev-vdW-DF2 single point on a slab in our DFT code, with a search for lower electronic states, 3 runs (84 to 95 atoms): 17 to 299 s each on 16 vCPUs (AMD EPYC).", "r²SCAN+rVV10 single point on a slab in our DFT code, with a search for lower electronic states, 2 runs (84 to 95 atoms): 101 to 371 s each on 16 vCPUs (AMD EPYC).", "optB88-vdW single point on a slab in our DFT code, with a search for lower electronic states, 2 runs (84 to 95 atoms): 38 to 189 s each on 16 vCPUs (AMD EPYC).", "RPBE single point on a slab in our DFT code, with a search for lower electronic states, 2 runs (84 to 95 atoms): 43 to 258 s each on 16 vCPUs (AMD EPYC).", "searches for saddles and their ends with a learned potential, and not DFT (95 atoms): 41 s on one shared H100.", "rev-vdW-DF2 force constants of an adsorbate by finite differences in our DFT code, 2 runs (95 atoms): 859 to 1,919 s each on 16 vCPUs (AMD EPYC)."]}